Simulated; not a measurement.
{"formula": "LiTlZrSe3", "space_group": "P2_1/m", "property": "electric field gradients and quadrupole couplings", "method": {"name": "r²SCAN+rVV10", "program": "dft", "known_error": "In our tests on 74 crystals, 83 quadrupole couplings of various elements lay typically 10% from the measured ones, and within 25% four times in five, though small ones can be far off."}, "notes": ["The gradients are for atoms at rest. Vzz is the tensor's principal value of largest size. A coupling is the size of eQVzz/h, for the isotope's tabulated quadrupole moment Q (Stone, IAEA, INDC(NDS)-0833, 2021). A site's number counts its element's sites in the structure's order.", "Spin–orbit coupling is left out, which can move the gradients at and beside Tl. In our tests it moved some heavy elements' by next to nothing, and Bi's in Bi₂Se₃ by over half.", "We haven't compared a gradient at Tl with measurement, so the known error doesn't cover it.", "The remaining notes are on the crystal's structure and ground state.", "Without spin–orbit coupling, a narrow gap in r²SCAN+rVV10 of a compound of Sb, Te, Hg or Tl can be too wide as well as too narrow."], "caution": "Some of these results are doubtful; see the notes after them.", "structure": {"cell": {"a": 8.693, "b": 3.936, "c": 9.276, "beta": 107.16}, "sites": [["Li", "2e", 0.0735, 0.25, 0.1027], ["Tl", "2e", 0.2131, 0.25, 0.7601], ["Zr", "2e", 0.6793, 0.25, 0.6551], ["Se", "2e", 0.1233, 0.25, 0.3814], ["Se", "2e", 0.5398, 0.25, 0.3452], ["Se", "2e", 0.7759, 0.25, 0.9491]], "relaxed_in": "r²SCAN+rVV10", "starting_structure": "a calculated one from the Alexandria database"}, "values": {"sites": {"Li": {"Vzz_1e21_V_per_m2": 0.017, "asymmetry": 0.23, "Vzz_axis": "at 22° to its shortest bond (to Se)", "isotope": "7Li", "quadrupole_coupling_size_MHz": 0.017, "highest_NQR_line_MHz": 0.008}, "Tl": {"Vzz_1e21_V_per_m2": -5.7, "asymmetry": 0.94}, "Zr": {"Vzz_1e21_V_per_m2": -2.98, "asymmetry": 0.19, "isotope": "91Zr", "quadrupole_coupling_size_MHz": 12.7, "highest_NQR_line_MHz": 3.78}, "Se1": {"Vzz_1e21_V_per_m2": -2.26, "asymmetry": 0.17}, "Se2": {"Vzz_1e21_V_per_m2": -4.68, "asymmetry": 0.05}, "Se3": {"Vzz_1e21_V_per_m2": -2.33, "asymmetry": 0.44}}}, "ground_state": {"method": "r²SCAN+rVV10", "program": "dft", "energy_above_hull_meV_per_atom": 40, "magnetic_order": "none"}, "notes_on_the_results": {"notes": ["Where the asymmetry is near 1, Vzz's sign and axis say little."]}, "run_times": {"this_property": ["r²SCAN+rVV10 single point with electric field gradients (12 atoms, 120 k-points): 9 s on 16 vCPUs (AMD EPYC)."]}}